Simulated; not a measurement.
{"formula": "CdSnSbP", "space_group": "Cc", "property": "dielectric response", "method": {"name": "r²SCAN perturbation theory for the field, and r²SCAN+rVV10 finite displacements for the vibrations, at 0 K", "program": "dft", "known_error": "In our tests against measurements, in r²SCAN, electronic permittivities were typically 5% off (81 crystals)."}, "notes": ["The values leave out spin–orbit coupling."], "caution": "Some of these results are doubtful; see the notes after them.", "structure": {"cell": {"a": 8.801, "b": 8.81, "c": 7.432, "beta": 125.24}, "sites": [["Cd", "4a", 0, 0.1485, 0], ["Sn", "4a", 0.0355, 0.3877, 0.5012], ["Sb", "4a", 0.1457, 0.121, 0.7504], ["P", "4a", 0.1446, 0.3806, 0.251]], "relaxed_in": "r²SCAN+rVV10", "starting_structure": "a calculated one from the Open Quantum Materials Database"}, "values": {"static_permittivity": null, "electronic_permittivity": null, "ionic_permittivity": null, "refractive_index": null, "principal_refractive_indices": null, "birefringence": null, "reflectance_below_the_gap": null, "electronic_polarisability_Å3_per_formula_unit": null, "static_permittivity_tensor": null, "electronic_permittivity_tensor": null, "born_charges_e": null, "infrared_active_frequencies_cm-1": null, "permittivity_that_each_adds": null, "other_optical_frequencies_cm-1": null, "highest_polar_longitudinal_frequency_cm-1": null}, "ground_state": {"method": "r²SCAN+rVV10", "program": "dft", "energy_above_hull_meV_per_atom": 20, "magnetic_order": "none"}, "notes_on_the_results": {"notes": ["The numbers that follow are only as calculated, and are too unsure to count as results. In r²SCAN+rVV10 the least direct gap is only 0.30 eV, just under our limit of 0.3 eV, below which the response to a field may not be converged.", "Electronic permittivity ε∞, with the ions held: 13.96 along b, and from 13.33 to 15.64 in the plane of a and c, with a mean of 14.31. Well below the gap and above the vibrations, the mean gives a refractive index of 3.783, and the birefringence is 0.303. The least direct gap is only 0.30 eV in r²SCAN, whose gaps are usually too narrow, so the electronic permittivity and the figures that follow from it may be too large. In our tests r²SCAN's ε∞ was 7% above measurement in GaAs, but 29% in Cu₂O, whose band edge has d states.", "Born charges in e, as means over directions: Cd +2.10 (principal values +1.90, +2.15 and +2.26), Sn +2.32, Sb −1.63 (principal values −2.04, −1.73 and −1.11), P −2.80 (principal values −3.18, −2.70 and −2.52).", "Static permittivity, with the ions free and the cell held: 16.5 along b, and from 15.7 to 18.4 in the plane of a and c, with a mean of 16.8. Of the 2.54 that the ions add to the mean permittivity, 0.32 comes from the vibration at 289 cm⁻¹ (kinetic energy 88% P), 0.32 from that at 285 cm⁻¹ (85% P and 14% Cd) and 0.32 from that at 323 cm⁻¹ (84% P and 15% Sn). The lowest vibration that adds 0.1 or more is at 128 cm⁻¹ (62% Cd, 25% Sn and 14% Sb), and adds 0.10. The polar vibrations' mean frequency, weighted by what each adds and taken over inverse squares, is 185 cm⁻¹. That leaves out those under 74 cm⁻¹, which together add only 0.08.", "Optical vibrations at Γ, without the longitudinal shift, run from 42 to 323 cm⁻¹, and number 21. The lowest optical vibration's kinetic energy is 52% Cd, 32% Sb and 13% Sn, and the highest one's 84% P and 15% Sn. With the field that a long polar wave brings, the highest frequency in any direction is 333 cm⁻¹.", "The remaining notes are on the crystal's structure and ground state.", "In r²SCAN+rVV10, a gap as narrow as this crystal's is often half the real one, or less."]}, "run_times": {"this_property": ["r²SCAN+rVV10 finite-difference Γ-point phonons with their ground state (8 atoms, 180 k-points): 2.9 min on 16 vCPUs (AMD EPYC).", "r²SCAN DFPT permittivity and Born charges with their ground state (8 atoms, 180 k-points, further k-points of its own for the field's response): 3.2 min on 16 vCPUs (AMD EPYC).", "Together these used 98 vCPU-minutes."]}}